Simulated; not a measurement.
{"material": "amorphous SiO₂/largely crystalline HfO₂ with an oxide layer of 75% Mg and 25% W", "family": "dipole layers between amorphous silica and largely crystalline hafnia", "design": {"dopant": "Mg", "codopant": "W", "share": 25}, "added_cations_1e14_per_cm2": {"Mg": 5.44, "W": 1.81}, "method": "Learned potentials made this structure. NEP89 quenched the two films, and PET-MAD relaxed them, and then, with every mass set to 25 u, melted the middle of the stack at 5000 K, held it at 3200 K for 4.5 ps, cooled it to 1400 K in 9 ps and then to 100 K, and relaxed it. r²SCAN at 500 eV (PAW, Γ point, dipole correction) then relaxed it for up to 12 steps, towards 0.12 eV/Å. Atoms tagged 0 stayed where the potentials put them, and those tagged 2 moved as one body. The undoped stacks' and crystalline oxides' values were calculated beforehand in the DFT code, with the same PAW files. A threshold shift is the vacuum step of a blank, which is the same stack with a layer of HfO₂, less this stack's.", "check_against_measurements": "This method missed its check: for six elements, differences between mean shifts were 0.32 V off, where 0.25 was allowed and predicting no change gives 0.44. That supports a large change's direction, and not its size. The other quantities are unchecked. No measured shift was compared for W.", "limits": "There is no silicon channel, gate metal or fixed charge, and the layer was put at the interface by hand. The potentials have no explicit long-range electrostatics. PET-MAD's energies favour large dipoles more than r²SCAN's do, so it probably exaggerates differences between layers. The slab's free faces can set its gap. The melt's height is fixed by an assumed volume for each oxide, which the added thickness mostly repeats.", "note": "This is one small glass. Its step scatters from glass to glass by 0.6 to 1.2 V, depending on the layer, so only the mean of many is a prediction. A state's shares are as the DFT code divides it among the atoms, and another division would give other shares.", "zero_of_the_shifts": "The blank only adds HfO₂ to HfO₂, which should shift nothing, yet its vacuum step lies 0.26 ± 0.05 V from that of the stack with no layer, for an unknown cause. So the zero of these shifts is unsure by about that much, and those from the blank were mostly more negative than the measured ones. This layer's mean shift is negative from the blank and positive from the stack with no layer, so the calculation doesn't show which way it moves a threshold.", "threshold_shift_of_all_cells_V": {"mean": -0.252, "standard_error": 0.067, "cells": 127, "mean_from_the_stack_with_no_layer": 0.016}, "r2SCAN": {"vacuum_step_hafnia_less_silica_eV": -2.149, "slab_gap_eV": 2.961, "highest_filled_state_shares": {"O": 0.94, "Si": 0.04, "Hf": 0.0, "Mg": 0.02, "W": 0.0}, "lowest_empty_state_shares": {"O": 0.4, "Si": 0.0, "Hf": 0.07, "Mg": 0.01, "W": 0.52}, "threshold_shift_V": 0.873, "largest_force_left_eV_per_angstrom": 0.113, "dopants": {"Mg": {"effective_coordination_number": 4.35, "oxygen_bond_angstrom": 2.045, "share_of_its_oxygens_on_Si": 0.52, "share_of_its_oxygens_on_Hf": 0.43}, "W": {"effective_coordination_number": 4.55, "oxygen_bond_angstrom": 1.833, "share_of_its_oxygens_on_Si": 0.1, "share_of_its_oxygens_on_Hf": 0.5}}, "Si_O_Si_bridges": 41, "oxygens_on_one_Si": 14, "O_O_bonds": 0}, "structure_from_the_learned_potentials": {"cell_angstrom": [10.5, 10.5, 29.0], "elements": "O O O O O O Si O Si Si Si O O O O O Si Si Si O O O O O O Si Si Si O O O Si O O O O Si O O O O Si O O O O Si Si O O Si Si O O Si O O O O O Si Si Si Si O O O Si O O O Si O O Hf O O Hf Hf Hf O O O Hf O O O O Hf O O O Hf O O Hf O O O O Hf O Hf O O Hf O O O O O O Hf Hf Hf O Hf Hf O O O Hf Hf O Hf O O O Hf O Hf O O O O O O O O Hf Hf O O Hf O Mg O O O Mg W O Mg O Mg O W O O O O Mg O Mg", "tags": "01000110010010111010110110011101111010000110111101110000110000011010101022221112112112212212212122211122122221112211111112221112121121212122221111111111111111111111", "positions_angstrom": [[2.609, 7.785, 8.363], [6.364, 6.669, 12.356], [5.663, 5.964, 8.58], [4.306, 8.141, 6.415], [8.296, 1.01, 6.252], [3.191, 7.468, 12.683], [7.883, 0.451, 11.311], [8.242, 5.737, 7.575], [5.286, 4.387, 8.514], [7.677, 3.488, 10.387], [10.488, 8.053, 6.529], [6.395, 3.799, 7.505], [2.676, 2.206, 12.1], [2.153, 3.563, 5.795], [6.145, 3.685, 9.824], [1.155, 9.706, 9.651], [2.244, 3.767, 11.538], [8.825, 5.439, 6.089], [1.262, 8.089, 9.253], [3.838, 4.085, 7.852], [4.499, 1.266, 10.129], [3.68, 3.791, 10.713], [0.274, 1.742, 6.085], [5.336, 2.379, 12.479], [0.387, 6.625, 13.824], [6.728, 1.001, 6.582], [0.624, 3.317, 6.329], [9.953, 2.052, 14.89], [7.689, 6.745, 9.909], [9.35, 0.033, 10.773], [6.477, 1.127, 8.21], [5.589, 0.348, 9.338], [2.025, 4.732, 12.791], [6.686, 10.332, 10.424], [7.543, 0.083, 15.459], [6.797, 8.0, 7.599], [0.179, 3.302, 9.41], [1.538, 8.068, 6.011], [9.853, 0.628, 8.279], [2.889, 5.972, 6.34], [6.051, 10.086, 6.158], [9.353, 7.067, 13.682], [0.64, 1.83, 9.956], [4.785, 4.361, 5.435], [0.552, 9.798, 16.714], [1.015, 4.147, 10.525], [2.079, 9.636, 16.315], [0.033, 0.346, 9.698], [9.567, 6.902, 5.791], [9.038, 3.514, 9.495], [8.482, 10.113, 14.222], [7.619, 6.323, 11.483], [9.976, 4.324, 5.759], [4.895, 9.647, 8.479], [7.15, 6.618, 8.392], [6.222, 2.207, 5.598], [8.348, 6.026, 14.451], [1.166, 7.206, 10.522], [7.487, 4.775, 5.326], [0.604, 3.731, 7.883], [3.409, 4.463, 6.318], [5.507, 8.925, 7.161], [6.265, 3.812, 5.884], [4.255, 2.343, 11.346], [0.93, 2.621, 14.54], [0.049, 7.833, 8.181], [7.771, 2.114, 11.305], [2.859, 7.511, 6.779], [7.781, 4.611, 11.584], [9.984, 9.557, 6.18], [7.699, 10.468, 12.834], [9.77, 0.587, 6.672], [8.849, 3.626, 21.66], [1.856, 8.877, 21.667], [7.099, 10.291, 22.145], [3.599, 1.231, 23.674], [4.431, 2.589, 16.501], [3.717, 1.011, 17.711], [1.824, 3.294, 19.47], [5.351, 2.378, 23.248], [5.841, 4.352, 14.425], [2.016, 4.542, 18.038], [3.605, 8.922, 23.625], [10.455, 0.727, 18.013], [1.691, 7.108, 18.388], [1.852, 6.155, 21.857], [7.102, 6.482, 23.67], [3.677, 7.528, 19.906], [7.101, 5.041, 22.144], [1.852, 3.627, 21.663], [0.102, 4.732, 19.96], [5.354, 3.624, 21.661], [3.6, 10.29, 22.149], [6.99, 7.614, 19.884], [8.851, 8.875, 21.664], [7.101, 6.209, 18.42], [0.102, 6.482, 23.672], [5.35, 0.904, 21.86], [7.101, 1.232, 23.67], [8.635, 4.698, 17.966], [8.508, 4.524, 15.879], [2.925, 9.469, 17.712], [8.85, 2.379, 23.245], [3.602, 3.673, 23.619], [8.917, 7.278, 18.324], [1.853, 7.626, 23.25], [1.852, 0.905, 21.859], [0.1, 1.233, 23.672], [3.603, 6.48, 23.67], [9.613, 1.914, 16.526], [10.386, 5.005, 16.108], [3.608, 4.764, 20.046], [0.101, 10.292, 22.148], [3.602, 5.041, 22.144], [8.618, 8.876, 19.532], [8.591, 10.397, 18.113], [5.515, 3.341, 19.654], [3.503, 6.028, 18.424], [7.111, 4.838, 20.058], [3.646, 10.102, 19.99], [3.876, 2.306, 19.288], [5.352, 7.627, 23.246], [1.851, 2.378, 23.248], [0.1, 8.923, 23.623], [5.336, 8.824, 19.499], [6.983, 2.998, 16.45], [7.182, 2.332, 19.076], [8.851, 0.902, 21.857], [2.102, 8.722, 19.528], [5.35, 8.876, 21.661], [7.212, 1.059, 17.168], [7.0, 10.04, 20.087], [5.352, 6.153, 21.855], [1.81, 1.55, 18.208], [7.099, 8.924, 23.62], [2.41, 8.428, 15.272], [7.101, 3.675, 23.622], [5.558, 0.105, 17.825], [0.098, 3.674, 23.619], [0.101, 5.042, 22.145], [8.852, 7.627, 23.249], [8.852, 6.154, 21.858], [0.158, 9.732, 19.729], [8.858, 3.564, 19.585], [5.394, 4.627, 18.152], [0.173, 5.788, 17.991], [10.311, 2.215, 19.443], [8.99, 6.96, 12.098], [8.773, 3.09, 14.341], [6.965, 3.21, 13.107], [3.684, 8.585, 13.915], [5.257, 8.108, 14.554], [0.978, 4.752, 14.504], [9.821, 0.573, 14.219], [1.485, 6.567, 12.201], [3.551, 10.241, 13.32], [5.31, 4.188, 16.165], [6.758, 5.662, 16.359], [8.956, 8.566, 14.231], [3.957, 5.373, 16.262], [5.303, 7.277, 18.065], [2.496, 1.422, 13.976], [2.784, 0.519, 15.795], [6.371, 6.458, 14.27]]}, "structure_after_r2SCAN": {"cell_angstrom": [10.5, 10.5, 29.0], "elements": "O O O O O O Si O Si Si Si O O O O O Si Si Si O O O O O O Si Si Si O O O Si O O O O Si O O O O Si O O O O Si Si O O Si Si O O Si O O O O O Si Si Si Si O O O Si O O O Si O O Hf O O Hf Hf Hf O O O Hf O O O O Hf O O O Hf O O Hf O O O O Hf O Hf O O Hf O O O O O O Hf Hf Hf O Hf Hf O O O Hf Hf O Hf O O O Hf O Hf O O O O O O O O Hf Hf O O Hf O Mg O O O Mg W O Mg O Mg O W O O O O Mg O Mg", "tags": "01000110010010111010110110011101111010000110111101110000110000011010101022221112112112212212212122211122122221112211111112221112121121212122221111111111111111111111", "positions_angstrom": [[2.609, 7.785, 8.363], [6.376, 6.762, 12.305], [5.663, 5.964, 8.58], [4.306, 8.141, 6.415], [8.296, 1.01, 6.252], [3.263, 7.598, 12.661], [7.878, 0.507, 11.282], [8.242, 5.737, 7.575], [5.286, 4.387, 8.514], [7.692, 3.539, 10.367], [10.488, 8.053, 6.529], [6.395, 3.799, 7.505], [2.676, 2.31, 12.022], [2.153, 3.563, 5.795], [6.157, 3.694, 9.818], [1.158, 9.729, 9.64], [2.287, 3.876, 11.475], [8.825, 5.439, 6.089], [1.261, 8.11, 9.241], [3.838, 4.085, 7.852], [4.49, 1.305, 10.091], [3.724, 3.872, 10.655], [0.274, 1.742, 6.085], [5.314, 2.442, 12.447], [0.423, 6.749, 13.768], [6.728, 1.001, 6.582], [0.624, 3.317, 6.329], [9.94, 2.228, 14.786], [7.716, 6.779, 9.882], [9.347, 0.069, 10.768], [6.477, 1.127, 8.21], [5.58, 0.358, 9.325], [2.101, 4.841, 12.736], [6.673, 10.367, 10.424], [7.572, 0.23, 15.403], [6.797, 8.0, 7.599], [0.185, 3.328, 9.406], [1.538, 8.068, 6.011], [9.853, 0.628, 8.279], [2.889, 5.972, 6.34], [6.051, 10.086, 6.158], [9.398, 7.218, 13.616], [0.629, 1.856, 9.96], [4.785, 4.361, 5.435], [0.548, 10.011, 16.618], [1.03, 4.197, 10.494], [2.07, 9.841, 16.21], [0.036, 0.368, 9.693], [9.567, 6.902, 5.791], [9.054, 3.555, 9.487], [8.51, 10.25, 14.169], [7.639, 6.395, 11.454], [9.976, 4.324, 5.759], [4.895, 9.647, 8.479], [7.15, 6.618, 8.392], [6.222, 2.207, 5.598], [8.371, 6.209, 14.394], [1.161, 7.236, 10.515], [7.487, 4.775, 5.326], [0.604, 3.731, 7.883], [3.409, 4.463, 6.318], [5.507, 8.925, 7.161], [6.265, 3.812, 5.884], [4.262, 2.405, 11.286], [0.917, 2.789, 14.444], [0.049, 7.833, 8.181], [7.771, 2.166, 11.285], [2.859, 7.511, 6.779], [7.792, 4.681, 11.554], [9.984, 9.557, 6.18], [7.681, 10.54, 12.806], [9.77, 0.587, 6.672], [8.829, 3.86, 21.525], [1.836, 9.111, 21.532], [7.08, 10.525, 22.011], [3.58, 1.465, 23.539], [4.373, 2.82, 16.356], [3.688, 1.249, 17.58], [1.82, 3.536, 19.334], [5.331, 2.612, 23.113], [5.81, 4.527, 14.293], [2.005, 4.771, 17.902], [3.585, 9.156, 23.49], [10.446, 0.954, 17.908], [1.674, 7.34, 18.25], [1.833, 6.39, 21.723], [7.082, 6.716, 23.535], [3.66, 7.749, 19.764], [7.081, 5.275, 22.009], [1.832, 3.862, 21.528], [0.081, 4.985, 19.829], [5.334, 3.858, 21.526], [3.581, 10.524, 22.014], [6.964, 7.842, 19.742], [8.831, 9.109, 21.529], [7.078, 6.442, 18.278], [0.083, 6.716, 23.537], [5.33, 1.138, 21.725], [7.082, 1.466, 23.535], [8.611, 4.934, 17.844], [8.508, 4.698, 15.77], [2.918, 9.702, 17.604], [8.83, 2.613, 23.11], [3.583, 3.907, 23.484], [8.886, 7.516, 18.184], [1.834, 7.86, 23.115], [1.832, 1.139, 21.724], [0.081, 1.467, 23.537], [3.583, 6.714, 23.535], [9.588, 2.116, 16.422], [10.384, 5.136, 16.006], [3.583, 4.996, 19.911], [0.082, 10.526, 22.013], [3.582, 5.275, 22.009], [8.598, 9.101, 19.404], [8.581, 10.634, 18.021], [5.51, 3.572, 19.52], [3.494, 6.261, 18.29], [7.091, 5.075, 19.926], [3.625, 10.325, 19.867], [3.873, 2.548, 19.147], [5.332, 7.862, 23.111], [1.832, 2.612, 23.113], [0.081, 9.157, 23.488], [5.316, 9.06, 19.358], [6.943, 3.201, 16.339], [7.18, 2.571, 18.955], [8.832, 1.136, 21.722], [2.085, 8.946, 19.4], [5.33, 9.11, 21.526], [7.204, 1.273, 17.062], [6.974, 10.266, 19.951], [5.332, 6.387, 21.72], [1.794, 1.792, 18.099], [7.079, 9.158, 23.485], [2.434, 8.633, 15.179], [7.082, 3.909, 23.487], [5.529, 0.353, 17.699], [0.079, 3.908, 23.484], [0.081, 5.276, 22.01], [8.832, 7.862, 23.114], [8.832, 6.388, 21.723], [0.146, 9.959, 19.612], [8.847, 3.804, 19.457], [5.365, 4.853, 18.022], [0.16, 6.019, 17.844], [10.291, 2.456, 19.315], [9.0, 7.072, 12.051], [8.752, 3.249, 14.244], [6.936, 3.308, 13.041], [3.73, 8.775, 13.845], [5.304, 8.331, 14.509], [1.019, 4.878, 14.433], [9.822, 0.744, 14.131], [1.579, 6.681, 12.192], [3.55, 10.41, 13.208], [5.281, 4.402, 16.025], [6.731, 5.855, 16.226], [9.042, 8.721, 14.183], [3.947, 5.606, 16.108], [5.285, 7.518, 17.927], [2.493, 1.596, 13.887], [2.757, 0.723, 15.674], [6.382, 6.65, 14.208]]}, "run_times": ["melt and quench of 2 cells with the learned potential PET-MAD, 64 runs (164 atoms): 1,999 to 5,488 s each on 4 vCPUs (AMD EPYC, Intel Xeon).", "r²SCAN relaxation, 128 runs (164 atoms): 104 to 896 s each on 16 vCPUs (AMD EPYC, Intel Xeon).", "HSE06 single point, 4 runs (164 atoms): 408 to 715 s each on 16 vCPUs (AMD EPYC, Intel Xeon)."]}